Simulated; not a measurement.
{"formula": "Ca3Ni2In7", "space_group": "Cmmm", "property": "orbital make-up of the electronic states", "method": {"name": "r²SCAN, with Löwdin's projections of the states", "program": "our DFT code", "known_error": "In our tests on 61 crystals, our DFT code and VASP agreed within 0.05 eV on a centre and 1 point on a share nine times in ten, but another choice of orbitals often changes a share by 10 to 60% of itself, and typically moves a centre by 0.1 eV, or by 0.3 for an early metal's d and 0.7 for a metal's p."}, "notes": ["Our DFT code projects the states on free atoms' orbitals, made orthogonal by Löwdin's method, and our own script averages over energy, so counts and shares are approximate.", "A shell's centre is the mean energy of the middle 80% of its filled states, over all its element's atoms, and its marks are the means around their 10% and 90% points. Its count includes its share of the bonds, so a formally empty shell has one too.", "Energies are from the Fermi level, and states are counted down to −12 eV, or −17 for In 5s and In 5p. A shell may have gaps between its marks, so its centre is a mean and needn't be a level. Weight in a distant band can pull a mark far out, and the centre too.", "Densities of states are of both spins, and are converged to about 5%, except beside narrow peaks and in dips. Those at the Fermi level are averaged over about 0.1 eV, so beside a steep edge they take in its tail.", "The rest of the states lies in shells that aren't named, such as most elements' outer s, or in no orbital, as between the atoms. Most metals' empty p shells aren't projected on, so their neighbours' counts and shares take in part of that weight.", "The empty d shell of Ca is projected on for the shares, and not for the counts.", "The d shell of Ca is wide enough to take in part of the neighbours' states, so its weight at the Fermi level can be too high.", "These states are calculated without spin–orbit coupling, which would split In 5p."], "values": {"filled_shells": {"Ni 3d": {"electrons_per_atom": 8.9, "centre_eV": -1.75, "lower_mark_eV": -2.5, "upper_mark_eV": -0.9}, "In 5s": {"electrons_per_atom": 1.3, "centre_eV": -5.41, "lower_mark_eV": -7.9, "upper_mark_eV": -2.1}, "In 5p": {"electrons_per_atom": 2.4, "centre_eV": -2.49, "lower_mark_eV": -6.4, "upper_mark_eV": -0.4}}, "states_at_the_fermi_level_per_eV_per_atom": 0.43, "mean_states_per_eV_per_atom_in_ranges_from_the_fermi_level": {"−1.5 to 0 eV": 0.7, "−0.3 to 0 eV": 0.47, "0 to 0.3 eV": 0.42, "0 to 1.5 eV": 0.45}, "shares_at_the_fermi_level_percent": {"In 5p": 53, "Ca 3d": 23, "Ni 3d": 14, "In 5s": 6, "the rest": 5}, "states_at_the_fermi_level_per_eV_per_atom_of_its_element": {"Ca 3d": 0.39, "Ni 3d": 0.35, "In 5s": 0.043, "In 5p": 0.39}}, "structure": {"cell": {"a": 4.662, "b": 26.79, "c": 4.63}, "sites": [["Ca", "2a", 0, 0, 0], ["Ca", "4j", 0, 0.3187, 0.5], ["Ni", "4i", 0, 0.1241, 0], ["In", "2c", 0.5, 0, 0.5], ["In", "4i", 0, 0.2176, 0], ["In", "4i", 0, 0.4129, 0], ["In", "4j", 0, 0.0869, 0.5]], "relaxed_in": "r²SCAN", "starting_structure": "a calculated one from the Alexandria database"}, "ground_state": {"method": "r²SCAN", "program": "our DFT code", "energy_above_hull_meV_per_atom": 77, "magnetic_order": "none"}, "notes_on_the_results": {"notes": ["Within 1.5 eV of the Fermi level the density of states, per eV and atom and averaged over about 0.1 eV, is highest (1.11) at the lower end of that range. Within 1.5 eV of the Fermi level it is lowest (0.41) at +0.75 eV.", "The remaining notes are on the crystal's structure and ground state.", "The crystal's relaxation began in space group P2/m with 12 atoms in the primitive cell, and ended within 0.03 Å of the higher symmetry of space group Cmmm."]}, "run_times": {"this_property": ["Our DFT code, r²SCAN single point with density of states, 2 runs (12 atoms, 192 k-points, 980-point k-mesh for the density of states): 49 to 65 s each on 16 vCPUs (AMD EPYC).", "Of these, the runs added for the analysis of the shells (methods run: r²SCAN) used 17 vCPU-minutes.", "Of these, the runs added for the analysis of the Fermi level (methods run: r²SCAN) used 13 vCPU-minutes.", "A calculation may also rest on runs that weren't added for it."]}}